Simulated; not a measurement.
{"formula": "Ag5SbS6", "space_group": "C2/m", "property": "plasma frequency and Fermi velocity", "method": {"name": "r²SCAN", "program": "The DFT code and BoltzTraP2 26.3.1", "known_error": "In our tests on 28 metals, its plasma frequencies missed the measured ones by 13% in the median and were mostly too high, most of all in the magnets Fe and FeSn, at 1.7 and 2.6 times the measured."}, "notes": ["BoltzTraP2 interpolated the bands from 1880 irreducible k-points. The sums over the Fermi surface are at 300 K, without spin–orbit coupling. The plasma frequency is Drude's, unscreened. All electrons are taken to have one mean free path λ, which isn't calculated. Correlations that make electrons heavier are left out."], "values": {"plasma_frequency_eV": 2.13, "rms_fermi_velocity_1e5_m_per_s": 2.69, "resistivity_times_mean_free_path_1e-16_ohm_m2": 31.4, "lowest_plasma_frequency_eV": 1.87, "highest_plasma_frequency_eV": 2.42, "resistivity_times_mean_free_path_along_best_axis_1e-16_ohm_m2": 25.9, "resistivity_times_mean_free_path_along_worst_axis_1e-16_ohm_m2": 38.0}, "structure": {"cell": {"a": 6.713, "b": 11.252, "c": 6.615, "beta": 111.4}, "sites": [["Ag", "2a", 0, 0, 0], ["Ag", "4g", 0, 0.3451, 0], ["Ag", "4h", 0, 0.1724, 0.5], ["Sb", "2d", 0, 0.5, 0.5], ["S", "4i", 0.2422, 0, 0.7059], ["S", "8j", 0.2201, 0.3412, 0.7596]], "relaxed_in": "r²SCAN", "starting_structure": "a calculated one from the Alexandria database"}, "ground_state": {"method": "r²SCAN", "program": "dft", "energy_above_hull_meV_per_atom": 38, "magnetic_order": "none"}, "notes_on_the_results": {"notes": ["The plasma frequency is 2.42 eV at 2° from [101], 2.06 along b and 1.87 at 3° from [10−1], with a root mean square of 2.13. On their own k-mesh, these sums have 0.46 states per eV and atom at the Fermi level.", "The resistivity times λ is 25.9 × 10⁻¹⁶ Ω m² at 5° from [101], 32.7 along b and 38.0 at 5° from [10−1], with a harmonic mean of 31.4."]}, "run_times": {"this_property": ["r²SCAN single point with band energies, 8 runs (12 atoms, 6×6×6 k-mesh): from 10 s (bands at 256 k-points) to 44 s (bands at 940 k-points) on 16 vCPUs, summing to 3.5 min.", "BoltzTraP2, band interpolation and Boltzmann transport, 4 runs (12 atoms, 4 bands): from 2 s (94 irreducible k-points) to 14 s (1,880 irreducible k-points) on 4 vCPUs (AMD EPYC), summing to 21 s.", "Together these used 58 vCPU-minutes."]}}